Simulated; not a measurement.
{"formula": "SnWF6", "space_group": "C2/c", "property": "refractive index and optical absorption", "method": {"name": "r²SCAN+U by independent particles, moved to HSE06's gap, without excitons, local fields, phonons or spin–orbit coupling", "program": "dft", "known_error": "We have no test on magnets, and in our tests on 54 other crystals with direct gaps over 1.2 eV, it missed the refractive index measured below the gap by 3% on average."}, "notes": ["In a magnet one shift for all transitions is crude, and those within an ion's own shell, which colour many such crystals, are missing. If p, d or f levels of W form a band edge, spin–orbit coupling mixes them, which can brighten a weak or forbidden transition, though not one that parity forbids, and can shrink the spread between polarisations.", "Spin–orbit coupling, which is left out, may change the gap and this spectrum.", "The onsets share the error of HSE06's gap. In our one test on a magnet of a 4d or 5d metal HSE06's gap was about 2 eV wider than the measured one, and in 44 magnetic insulators of 3d metals it missed by 0.7 eV on average.", "Coordinates of k are in the reciprocal axes of the conventional cell.", "The remaining notes are on the crystal's structure and ground state.", "The gap in r²SCAN+U may be too narrow, but a U on Mo or W can also open a gap in a crystal that is really a metal.", "The magnetic orders were compared without spin–orbit coupling, which is strong on W, and can change which is lowest.", "r²SCAN+U can choose the wrong magnetic order, or give one to a crystal that really has none."], "caution": "Some of these results are doubtful; see the notes after them.", "values": {"refractive_index_at_long_wavelengths": 1.72, "electronic_permittivity": 2.96, "refractive_index_at_589_nm": 1.78, "refractive_index_at_589_nm_by_polarisation": {"along b": 1.74, "at 45° from c": 1.76, "at 32° from a": 1.84}, "birefringence_at_long_wavelengths": 0.051, "birefringence_at_589_nm": 0.096, "abbe_number": null, "onset_of_direct_absorption_at_1_per_μm_eV": 3.69, "onset_above_band_gap_eV": 1.63, "onset_of_direct_absorption_at_10_per_μm_eV": 3.96, "direct_absorption_at_589_nm_per_μm": 0.21, "efficiency_of_an_ideal_solar_cell_0.5_μm_thick_by_direct_absorption_percent": 4.0}, "structure": {"cell": {"a": 10.221, "b": 5.036, "c": 10.02, "beta": 102.92}, "sites": [["Sn", "4e", 0, 0.2476, 0.25], ["W", "4c", 0.25, 0.25, 0], ["F", "8f", 0.0831, 0.0836, 0.8761], ["F", "8f", 0.1438, 0.4317, 0.498], ["F", "8f", 0.1859, 0.1243, 0.1603]], "relaxed_in": "r²SCAN+U (U = 3 eV on W)", "starting_structure": "a calculated one from the Alexandria database"}, "ground_state": {"method": "r²SCAN+U", "program": "dft", "energy_above_hull_meV_per_atom": 0, "magnetic_order": "ferromagnetic", "kind_of_order_is_decided_in_this_method": false}, "notes_on_the_results": {"notes": ["Every transition is moved down by 0.15 eV, which makes the least direct gap 2.07 eV, as in HSE06. That is also its band gap.", "The transition across r²SCAN+U's least direct gap, at a point near k = (0, 0.47, 0), is weak: its Kane energy 2|p|²/m is 0.03 eV, as a mean over polarisations. The first transition at that point whose mean Kane energy is 1 eV or more lies 2.78 eV higher.", "Direct absorption that is under 1 per μm, but can still matter in a thick piece, begins at the least direct gap of 2.07 eV.", "Some polarisation reaches 1 per μm at 3.65 eV, and at 3.93 eV all of them do, a spread of 0.28 eV. The first polarisation lies at 32° from a and the last along b, 90° apart.", "Up to 9 eV, the mean ε₂, smoothed by 0.1 eV, has peaks of 0.92 at 4.1 eV, 1.1 at 4.9 eV, 4.0 at 6.6 eV and 2.9 at 8.7 eV.", "Light of 589 nm lies above the direct gap, so the index there is the real part of a complex one, which we haven't tested and which can change fast with the wavelength. The mean index rises by 0.0206 from 656 to 486 nm, for an Abbe number of 37.9, which doesn't count, since the crystal absorbs at or near those wavelengths.", "Sunlight (AM1.5G) offers 13.1 mA/cm² above the band gap of 2.07 eV, of which a film 500 nm thick on a mirror, with no reflection at its front, absorbs 2.5. With only the radiative loss of a perfect absorber with that gap, a film's efficiency would be 4.0%.", "The remaining notes are on the crystal's structure and ground state.", "The magnetic order is undecided, since the lowest states are too close to rank with confidence.", "The gap depends on the order: in r²SCAN+U and on the same k-points, another state, with opposed spins and no net moment, has a gap that is 0.14 eV wider."]}, "run_times": {"this_property": ["HSE06 single point with band energies, 2 runs (16 atoms, 30 k-points, bands at 6 k-points, spin-polarised): 49 to 54 s each on 16 vCPUs (AMD EPYC).", "PBEsol+U single point, 2 runs (16 atoms, 15 k-points, spin-polarised): 7 s each on 4 vCPUs (AMD EPYC).", "PBEsol+U search for the lowest filling of the orbitals (16 atoms, 15 k-points, spin-polarised, light settings): 1.7 min on 4 vCPUs (AMD EPYC).", "r²SCAN+U single point with independent-particle optics (16 atoms, 192 k-points, 135 bands, k·p interpolation between the k-points, spin-polarised): 64 s on 16 vCPUs (AMD EPYC).", "r²SCAN+U single point with independent-particle optics (16 atoms, 192 k-points, 1 k-point for the optics, 34 empty bands, spin-polarised): 50 s on 16 vCPUs (AMD EPYC).", "Together these used 66 vCPU-minutes."]}}